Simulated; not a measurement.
{"formula": "Na3Gd(CO3)3", "space_group": "Ama2", "property": "electric field gradients and quadrupole couplings", "method": {"name": "r²SCAN", "program": "dft", "known_error": "In our tests on 74 crystals, none a known magnet or with a U, 83 quadrupole couplings lay typically 10% from the measured ones, but small ones can be far off, and in four salts with nearly degenerate d orbitals Fe's Mössbauer splittings were mostly 1.6 to 3 times too large."}, "notes": ["The gradients are for atoms at rest. Vzz is the tensor's principal value of largest size. A coupling is the size of eQVzz/h, for the isotope's tabulated quadrupole moment Q (Stone, IAEA, INDC(NDS)-0833, 2021). A site's number counts its element's sites in the structure's order.", "Spin–orbit coupling is left out, which can move the gradients at and beside Gd. In our tests it moved some heavy elements' by next to nothing, and Bi's in Bi₂Se₃ by over half.", "The gradient at Gd is less sure than the known error says: in our tests on three metals, Gd's was 0.4 to 1.6 times the measured one.", "The gradients are those of the magnetic state, whose order, uneven filling of the orbitals or slight distortion can give a site a gradient or an asymmetry that the structure's symmetry forbids. Where it makes a site's atoms differ, the largest is given. An NQR line leaves out the hyperfine field of that order, which would split it.", "The remaining notes are on the crystal's structure and ground state.", "The gap in r²SCAN is typically 20 to 30% too narrow, by our tests.", "r²SCAN can choose the wrong magnetic order, or give one to a crystal that really has none."], "caution": "Some of these results are doubtful; see the notes after them.", "values": {"sites": {"Na1": {"Vzz_1e21_V_per_m2": -0.74, "asymmetry": 0.06, "Vzz_axis": "at 29° to its shortest bond (to O)", "isotope": "23Na", "quadrupole_coupling_size_MHz": 1.85, "highest_NQR_line_MHz": 0.925}, "Na2": {"Vzz_1e21_V_per_m2": -0.86, "asymmetry": 0.53, "Vzz_axis": "at 38° to its shortest bond (to O)", "isotope": "23Na", "quadrupole_coupling_size_MHz": 2.17, "highest_NQR_line_MHz": 1.13}, "Na3": {"Vzz_1e21_V_per_m2": -0.66, "asymmetry": 0.69, "Vzz_axis": "towards a neighbouring O", "isotope": "23Na", "quadrupole_coupling_size_MHz": 1.66, "highest_NQR_line_MHz": 0.896}, "Gd": {"Vzz_1e21_V_per_m2": -2.88, "asymmetry": 0.45, "isotope": "155Gd", "quadrupole_coupling_size_MHz": 88.3, "highest_NQR_line_MHz": 45.6}, "C1": {"Vzz_1e21_V_per_m2": 2.82, "asymmetry": 0.14}, "C2": {"Vzz_1e21_V_per_m2": 3.01, "asymmetry": 0.1}, "O1": {"Vzz_1e21_V_per_m2": 11.9, "asymmetry": 0.72, "isotope": "17O", "quadrupole_coupling_size_MHz": 7.39, "highest_NQR_line_MHz": 2.05}, "O2": {"Vzz_1e21_V_per_m2": 11.5, "asymmetry": 0.73, "isotope": "17O", "quadrupole_coupling_size_MHz": 7.12, "highest_NQR_line_MHz": 1.97}, "O3": {"Vzz_1e21_V_per_m2": 12.6, "asymmetry": 0.87, "isotope": "17O", "quadrupole_coupling_size_MHz": 7.77, "highest_NQR_line_MHz": 2.1}, "O4": {"Vzz_1e21_V_per_m2": 11.1, "asymmetry": 0.84, "isotope": "17O", "quadrupole_coupling_size_MHz": 6.88, "highest_NQR_line_MHz": 1.87}, "O5": {"Vzz_1e21_V_per_m2": 11.5, "asymmetry": 0.73, "isotope": "17O", "quadrupole_coupling_size_MHz": 7.13, "highest_NQR_line_MHz": 1.97}, "O6": {"Vzz_1e21_V_per_m2": 12.4, "asymmetry": 0.86, "isotope": "17O", "quadrupole_coupling_size_MHz": 7.69, "highest_NQR_line_MHz": 2.08}}}, "structure": {"cell": {"a": 9.917, "b": 10.948, "c": 7.088}, "sites": [["Na", "4a", 0, 0, 0], ["Na", "4b", 0.25, 0.0181, 0.3167], ["Na", "4b", 0.25, 0.2955, 0.4301], ["Gd", "4b", 0.25, 0.2279, 0.9291], ["C", "4b", 0.25, 0.0122, 0.702], ["C", "8c", 0.0013, 0.2947, 0.7563], ["O", "4b", 0.25, 0.0097, 0.8864], ["O", "4b", 0.25, 0.1169, 0.6215], ["O", "4b", 0.25, 0.4128, 0.108], ["O", "8c", 0.0119, 0.1935, 0.8447], ["O", "8c", 0.1093, 0.3589, 0.7303], ["O", "8c", 0.1134, 0.1662, 0.1982]], "relaxed_in": "r²SCAN", "starting_structure": "a measured one from the Crystallography Open Database"}, "ground_state": {"method": "r²SCAN", "program": "dft", "energy_above_hull_meV_per_atom": 0, "magnetic_order": "ferromagnetic", "kind_of_order_is_decided_in_this_method": false}, "notes_on_the_results": {"notes": ["Where the asymmetry is near 1, Vzz's sign and axis say little.", "The remaining notes are on the crystal's structure and ground state.", "The magnetic order is undecided, since the lowest states are too close to rank with confidence.", "The gap depends on the order: in r²SCAN and on the same k-points, another state, with opposed spins and no net moment, has a gap that is 0.06 eV wider."]}, "run_times": {"this_property": ["r²SCAN single point with electric field gradients (32 atoms, 108 k-points, spin-polarised): 54 s on 16 vCPUs (AMD EPYC)."]}}